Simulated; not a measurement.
{"formula": "Ba3Mg4Si4", "space_group": "Immm", "property": "orbital make-up of the electronic states", "method": {"name": "r²SCAN, with Löwdin's projections of the states", "program": "our DFT code", "known_error": "In our tests on 61 crystals, our DFT code and VASP agreed within 0.05 eV on a centre and 1 point on a share nine times in ten, but another choice of orbitals often changes a share by 10 to 60% of itself, and typically moves a centre by 0.1 eV, or by 0.3 for an early metal's d and 0.7 for a metal's p."}, "notes": ["Our DFT code projects the states on free atoms' orbitals, made orthogonal by Löwdin's method, and our own script averages over energy, so counts and shares are approximate.", "A shell's centre is the mean energy of the middle 80% of its filled states, over all its element's atoms, and its marks are the means around their 10% and 90% points. Its count includes its share of the bonds, so a formally empty shell has one too.", "Energies are from the Fermi level, and states are counted down to −17 eV. A shell may have gaps between its marks, so its centre is a mean and needn't be a level. Weight in a distant band can pull a mark far out, and the centre too.", "Densities of states are of both spins, and are converged to about 5%, except beside narrow peaks and in dips. Those at the Fermi level are averaged over about 0.1 eV, so beside a steep edge they take in its tail.", "The rest of the states lies in shells that aren't named, such as most elements' outer s, or in no orbital, as between the atoms. Most metals' empty p shells aren't projected on, so their neighbours' counts and shares take in part of that weight.", "The empty d shell of Ba is projected on for the shares, and not for the counts.", "The d shell of Ba is wide enough to take in part of the neighbours' states, so its weight at the Fermi level can be too high.", "These states are calculated without spin–orbit coupling, which would split Ba 5p."], "values": {"filled_shells": {"Ba 5p": {"electrons_per_atom": 6.0, "centre_eV": -13.71, "lower_mark_eV": -14.0, "upper_mark_eV": -13.0}, "Si 3p": {"electrons_per_atom": 4.2, "centre_eV": -2.02, "lower_mark_eV": -4.4, "upper_mark_eV": -0.8}}, "states_at_the_fermi_level_per_eV_per_atom": 0.067, "mean_states_per_eV_per_atom_in_ranges_from_the_fermi_level": {"−1.5 to 0 eV": 0.46, "−0.3 to 0 eV": 0.075, "0 to 0.3 eV": 0.098, "0 to 1.5 eV": 0.42}, "shares_at_the_fermi_level_percent": {"Si 3p": 42, "Ba 5d": 38, "the rest": 20}, "states_at_the_fermi_level_per_eV_per_atom_of_its_element": {"Ba 5d": 0.093, "Si 3p": 0.076}}, "structure": {"cell": {"a": 4.896, "b": 7.414, "c": 15.754}, "sites": [["Ba", "2a", 0, 0, 0], ["Ba", "4j", 0.5, 0, 0.3786], ["Mg", "8l", 0, 0.2966, 0.3296], ["Si", "4h", 0, 0.1666, 0.5], ["Si", "4i", 0, 0, 0.2172]], "relaxed_in": "r²SCAN", "starting_structure": "a calculated one from the Alexandria database"}, "ground_state": {"method": "r²SCAN", "program": "our DFT code", "energy_above_hull_meV_per_atom": 61, "magnetic_order": "none"}, "notes_on_the_results": {"notes": ["Within 1.5 eV of the Fermi level the density of states, per eV and atom and averaged over about 0.1 eV, is highest (1.06) at −1.35 eV. It stays above half of that from −2.18 to −1.07 eV, which reaches beyond those 1.5 eV. Within 1.5 eV of the Fermi level it is lowest (0.062) at −0.05 eV."]}, "run_times": {"this_property": ["Our DFT code, r²SCAN single point with density of states, 2 runs (11 atoms, 8×8×8 k-mesh, 14×14×14 k-mesh for the density of states): 45 to 49 s each on 16 vCPUs (AMD EPYC).", "Of these, the runs added for the analysis of the shells (methods run: r²SCAN) used 13 vCPU-minutes.", "Of these, the runs added for the analysis of the Fermi level (methods run: r²SCAN) used 12 vCPU-minutes.", "A calculation may also rest on runs that weren't added for it."]}}